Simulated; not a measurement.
{"formula": "EuMnPO", "space_group": "Pmc2_1", "property": "magnetic ground state among collinear orders", "method": {"name": "r²SCAN", "program": "dft", "known_error": "On metals of V to Ni other than oxides and halides in our tests, it told rightly whether a magnet has a net moment or is an antiferromagnet in 82 of 96, made strong magnets' net moments 14% too large on average, and gave moments to 13 of 22 that have no magnetic order. Its competing phases and elements may have used any of our builds. Put on one zero, their energies agreed within 0.13 meV per atom in nine of ten, but about one magnetic run in fifty ended in another state."}, "notes": ["The moments are spins alone, and a site's is that within a sphere whose radius is about 0.4 of its atom's shortest bond.", "r²SCAN can make the volume of a compound of divalent Eu 5% too small. It also binds trivalent Eu too weakly, by about 0.6 eV for each Eu atom beyond its usual error, in our test against measurement.", "Plain r²SCAN's moments in the antiferromagnetic metals that we tested were about right where the measured ones are large, but 1 to 2 μB too high where those are about 2 μB or less. Plain r²SCAN also gives moments, small or large, to many metals that have no magnetic order."], "caution": "Some of these results are doubtful; see the notes after them.", "values": {"magnetic_order": "antiferromagnetic", "kind_of_order_is_decided_in_this_method": true, "net_moment_μB_per_formula_unit": 0.0, "site_moments_μB": {"Eu": [6.37, -6.37], "Mn": [3.51, -3.51], "P": [0.09, -0.09], "O": [0.03, -0.03]}, "list_of_orders": [{"order": "the ground state's order (spins opposed in all of the Mn–Mn pairs at 3.45 Å, none at 4.41 Å, none at 5.35 Å and none of the Eu–Eu pairs at 4.22 Å)", "energy_meV_per_magnetic_atom": -16.1}, {"order": "parallel spins", "energy_meV_per_magnetic_atom": 0}, {"order": "spins opposed in all of the Mn–Mn pairs at 3.45 Å, none at 4.41 Å, all at 5.35 Å and all of the Eu–Eu pairs at 4.22 Å", "energy_meV_per_magnetic_atom": 4.4}, {"order": "Eu opposed to Mn", "energy_meV_per_magnetic_atom": 47}]}, "structure": {"cell": {"a": 4.411, "b": 6.183, "c": 5.895}, "sites": [["Eu", "2a", 0, 0.2402, 0], ["Mn", "2b", 0.5, 0.3647, 0.4117], ["P", "2a", 0, 0.2346, 0.5004], ["O", "2b", 0.5, 0.3565, 0.0762]], "relaxed_in": "r²SCAN", "starting_structure": "a calculated one from the Open Quantum Materials Database"}, "ground_state": {"method": "r²SCAN", "program": "dft", "energy_above_hull_meV_per_atom": 216}, "notes_on_the_results": {"notes": ["By their coarse meshes of k-points, the list's energies can be several meV off.", "Its Eu has a moment of about 6 μB, which marks it as trivalent, or nearly so. The real trivalent ion has no moment in its ground state, since its orbital moment, which is left out here, cancels its spin. r²SCAN also puts its one empty majority-spin 4f level at or just above the Fermi level, which closes any real gap or makes it far too narrow.", "Mn spins are opposed in all of the Mn–Mn pairs at 3.39 Å and in none at 4.41 Å. Eu spins are parallel out to 4.18 Å, and opposed in all of the Eu–Eu pairs at 4.36 Å and in none at 4.41 Å.", "This is the lowest state found from 25 collinear starts. The list's distances and energies, per Eu or Mn atom, are from rougher runs with fewer k-points, on the structure relaxed from parallel spins. With the two compared states relaxed and with the full k-points, this state lies 19.5 meV per Eu or Mn atom below parallel spins. The list leaves out further states, from +4.9 up.", "r²SCAN puts europium's filled 4f states too high, which often closes a gap. In that functional the crystal's electrons nearly fill whole bands, so the real one may well be a semiconductor."]}}